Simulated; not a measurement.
{"formula": "CsSmCdSe3", "space_group": "Cmcm", "property": "the gap and the moments in a hybrid functional", "method": {"name": "a hybrid functional, starting from the crystal as relaxed in r²SCAN+rVV10", "program": "dft", "settings": {"hybrid": "r2SCAN0"}, "run_in": "r²SCAN0", "as_run": ["The DFT code calculated the crystal as relaxed in r²SCAN+rVV10, with no atom moved, in r²SCAN0, which has 25% exact exchange at every range, with the rest of exchange and correlation from r²SCAN."], "in_general": "Bands and any moments are made self-consistent in the hybrid from the ground state's magnetic order, with atoms held and without spin–orbit coupling. The less a crystal screens, the more exact exchange it needs. In our tests against 125 nonmagnetic solids' measured gaps, HSE06 was mostly nearer where PBE0 gave under 5 eV, which averaged 0.5 too wide. PBE0 was nearer above. Beyond 6.5 eV both fell short. The DFT code gives the levels and the moments, and our own scripts find the band edges among them.", "caveats": ["The 4f electrons of Sm are held in the core, so these bands lack their levels, some of which may really lie inside a gap.", "Our PAW files hold the 4f electrons of Sm in the core, as those of a trivalent ion, so its 4f moments and levels are left out unless a method treats that shell by name."]}, "notes": ["The DFT code calculated the crystal as relaxed in r²SCAN+rVV10, with no atom moved, in r²SCAN0, which has 25% exact exchange at every range, with the rest of exchange and correlation from r²SCAN.", "The 4f electrons of Sm are held in the core, so these bands lack their levels, some of which may really lie inside a gap."], "structure": {"cell": {"a": 4.306, "b": 15.795, "c": 11.225}, "sites": [["Cs", "4c", 0, 0.2572, 0.25], ["Sm", "4a", 0, 0, 0], ["Cd", "4c", 0, 0.5419, 0.25], ["Se", "4c", 0, 0.9399, 0.25], ["Se", "8f", 0, 0.3771, 0.5483]], "relaxed_in": "r²SCAN+rVV10", "starting_structure": "a measured one from the Crystallography Open Database"}, "values": {"band_gap_by_r²SCAN0_in_eV": 3.98}, "notes_on_the_results": {"notes": ["Band gap (r²SCAN0): 3.98 eV, indirect, from Γ to the zone-boundary point k = (0, 1, 0). The least direct gap is 4.01 eV, at Γ. r²SCAN+rVV10's own gap is 2.56 eV, and direct. Here k is in the reciprocal axes of the conventional cell."]}, "run_times": {"this_calculation": ["r²SCAN0 single point with band energies (12 atoms, 24 k-points, bands at 3 k-points): 97 s on 16 vCPUs (AMD EPYC)."]}}